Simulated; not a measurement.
{"formula": "Ba2SiSe4", "space_group": "Ama2", "property": "electric field gradients and quadrupole couplings", "method": {"name": "r²SCAN+rVV10", "program": "dft", "known_error": "In our tests on 74 crystals, 83 quadrupole couplings of various elements lay typically 10% from the measured ones, and within 25% four times in five, though small ones can be far off."}, "notes": ["The gradients are for atoms at rest. Vzz is the tensor's principal value of largest size. A coupling is the size of eQVzz/h, for the isotope's tabulated quadrupole moment Q (Stone, IAEA, INDC(NDS)-0833, 2021). A site's number counts its element's sites in the structure's order.", "The remaining notes are on the crystal's structure and ground state.", "The gap in r²SCAN+rVV10 is typically 20 to 30% too narrow, by our tests."], "caution": "Some of these results are doubtful; see the notes after them.", "values": {"sites": {"Ba1": {"Vzz_1e21_V_per_m2": -12.0, "asymmetry": 0.1, "Vzz_axis": "at 27° to its shortest bond (to Se)", "isotope": "137Ba", "quadrupole_coupling_size_MHz": 68.7, "highest_NQR_line_MHz": 34.4}, "Ba2": {"Vzz_1e21_V_per_m2": -11.6, "asymmetry": 0.03, "Vzz_axis": "towards a neighbouring Se", "isotope": "137Ba", "quadrupole_coupling_size_MHz": 66.2, "highest_NQR_line_MHz": 33.1}, "Si": {"Vzz_1e21_V_per_m2": 0.6, "asymmetry": 0.83}, "Se1": {"Vzz_1e21_V_per_m2": 27.4, "asymmetry": 0.07}, "Se2": {"Vzz_1e21_V_per_m2": 24.6, "asymmetry": 0.17}, "Se3": {"Vzz_1e21_V_per_m2": 26.7, "asymmetry": 0.08}}}, "structure": {"cell": {"a": 10.516, "b": 10.89, "c": 7.701}, "sites": [["Ba", "4a", 0, 0, 0], ["Ba", "4b", 0.25, 0.1855, 0.4419], ["Si", "4b", 0.25, 0.2772, 0.9598], ["Se", "4b", 0.25, 0.0911, 0.823], ["Se", "4b", 0.25, 0.4203, 0.7409], ["Se", "8c", 0.0703, 0.2917, 0.1252]], "relaxed_in": "r²SCAN+rVV10", "starting_structure": "a calculated one from the Open Quantum Materials Database"}, "ground_state": {"method": "r²SCAN+rVV10", "program": "dft", "energy_above_hull_meV_per_atom": 56, "magnetic_order": "none"}, "notes_on_the_results": {"notes": ["Where the asymmetry is near 1, Vzz's sign and axis say little.", "The remaining notes are on the crystal's structure and ground state.", "The crystal lies 56 meV per atom above another structure of this formula, one from the Materials Project in space group P2_1/m."]}, "run_times": {"this_property": ["r²SCAN+rVV10 single point with electric field gradients (14 atoms, 96 k-points): 51 s on 4 vCPUs (AMD EPYC)."]}}